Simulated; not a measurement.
{"property": "binding energies and charge levels of a defect pair", "host": "monoclinic ZrO₂", "formula": "ZrO2", "space_group": "P2_1/c", "defect": "La on a site of Zr next to Sr on a site of Zr", "symbol": "La_Zr–Sr_Zr", "method": "The defects' values and the gaps are calculated by DFT, and not measured. The main ones are the hybrid HSE06's, with PBE0's and r²SCAN's beside them where those were obtained. The program is the DFT code, a plane-wave PAW code, at 420 eV, with one mean-value k-point in each supercell. In every functional the cell is held at r²SCAN's lattice, and the host's sites and the distances between them are r²SCAN's. At each charge r²SCAN relaxed many starts in the small cell (sites, bonds made or broken, spins and random moves), and the best of those in the main cell. HSE06 then relaxed the best few at the charges that might be stable, with further starts where a carrier might settle on one atom. PBE0, whose gap is wider, relaxed HSE06's lowest states again. Charged cells have Kumagai and Oba's correction (Phys. Rev. B 89, 195205), by our own code, with the static permittivity. Band edges are the perfect crystal's in the same functional, a hybrid's from a coarse mesh plus r²SCAN's change to a fine one, and they aren't shifted to the measured gap. As a check of the size, r²SCAN's lowest structures were relaxed again in the large cell. There is no spin–orbit coupling, dispersion term or vibrational energy. Each run's spin is collinear and fixed. Open shells with no net spin were tried only on dangling bonds in a covalent crystal, or where some moments had turned over by themselves. Holes on separate anions were mostly tried only with parallel spins, so their net spin is undecided.", "known_error": "Against 60 measured levels of pairs, most of them in Si and none a deep one in an oxide, this method's HSE06 missed by 0.09 eV on average and by at most 0.42, so close levels or spins may be in the wrong order, and 14 of the 60 came out metastable or at or beyond a band's edge. Against 18 measured binding energies HSE06 missed by 0.21 eV on average and by at most 0.74, nearly always binding too strongly. Other functionals' values weren't checked against measurements. Levels in wide-gap oxides and nitrides are probably less sure, since they move with the share of exact exchange. The large cell moved about 95% of r²SCAN's levels and bindings by 0.09 eV or less, though it tends to move a layered host's further. Searching 61 defects again, with three times the random moves, found a lower state in HSE06 for 5 of them, by 0.2 to 0.5 eV, and at 7 of 183 stable charges.", "definitions": "The two parts are nearest neighbours of their kinds of site, and an interstitial lies beside its partner or on an atom beside it. A binding energy is the separate parts' energy less the pair's, so it's positive where they attract. At a fixed charge the parts share it in the cheapest way that their counted states allow, which may leave a hole (h⁺) or an electron (e⁻) to the crystal. At a given Fermi level each has its own stable charge, and electrons come and go at that level. A neutral defect is the lowest of its neutral state and its charged ones with their carriers given to the crystal, at the band's edge or self-trapped. Each charge has the lowest sites, shape and spin that were found for it, so a level may join states on unlike sites. Levels are thermodynamic. Stable charges, structures and unlabelled values are HSE06's. A level at or just beyond an edge is of a localised state, and may lie inside the real gap, above all where HSE06's is too narrow. Another functional's values are for the same charges, from its own valence band, and may lie outside its own gap. They're left out where no such state was obtained in it, or its lowest isn't counted. A state isn't counted if a carrier has over 30% of its weight spread on the far half of the atoms, so shallow, hydrogen-like levels are missing, and such a donor or acceptor shows as charged across the gap. Nor is one in which the host breaks down at an extreme charge, by joining its anions with more holes than the parts bring or by further atoms leaving their sites, though most that have a milder charge's shape do count, as do most pairs with v_O at +2. Such states weren't searched in full. A state's energy is its cell's less the perfect cell's, with its electrons exchanged at the valence band's top and no reservoir for its atoms. Its nearest atoms are in Å from its middle. An atom's moment is the spin in its share of the cell, which can be a neighbour's dangling bond's. A small v is a vacancy.", "notes_with_values_in_HSE06_unless_they_name_another_method": ["Some of these results are doubtful; see the notes after them."], "band_gap_eV": {"HSE06": 5.21, "PBE0": 5.97, "r2SCAN": 4.16}, "binding_energies": {"at_fixed_charge": [{"reaction": "La_Zr(0) + Sr_Zr(0) → La_Zr–Sr_Zr(0)", "binding_eV": {"HSE06": 0.8, "PBE0": 0.81, "r2SCAN": 0.83, "r2SCAN_in_the_large_cell": 0.86}}, {"reaction": "La_Zr(-1) + Sr_Zr(0) → La_Zr–Sr_Zr(-1)", "binding_eV": {"HSE06": 0.71, "PBE0": 0.72, "r2SCAN": 0.76, "r2SCAN_in_the_large_cell": 0.77}}, {"reaction": "La_Zr(-1) + Sr_Zr(-2) → La_Zr–Sr_Zr(-3)", "binding_eV": {"HSE06": -0.18, "PBE0": -0.18, "r2SCAN": -0.18, "r2SCAN_in_the_large_cell": -0.17}}], "by_fermi_level_in_HSE06": [{"fermi_level": "the host's own trapped hole's", "reaction": "La_Zr(+2) + Sr_Zr(+2) + 4 e⁻ → La_Zr–Sr_Zr(0)", "doubt": "Undecided, since in HSE06 it would move by -1.2 eV with the rearranged states that aren't counted.", "binding_eV": {"HSE06": 0.17}}, {"fermi_level": "mid-gap", "reaction": "La_Zr(-1) + Sr_Zr(-2) → La_Zr–Sr_Zr(-3)", "binding_eV": {"HSE06": -0.18}}, {"fermi_level": "the conduction band's bottom", "reaction": "La_Zr(-1) + Sr_Zr(-2) → La_Zr–Sr_Zr(-3)", "binding_eV": {"HSE06": -0.18}}], "between_neutral_defects_in_HSE06": {"binding_eV": {"HSE06": 0.8}, "with_their_carriers_in_the_crystal": []}, "further_apart_in_r2SCAN": {"charge": -3, "about": "Some pairings beyond nearest neighbours, on the nearest pair's kinds of site, each relaxed once at its spin, with no search. A negative energy means that it's bound more strongly.", "pairings": [{"sites_apart_Å": 4.56, "energy_above_the_nearest_pair_eV": {"r2SCAN": -0.01}}]}}, "stable_charges_in_HSE06": [0, -1, -3], "charge_transition_levels": [{"transition": "(0/-1)", "above_valence_band_eV": {"HSE06": 0.83, "PBE0": 1.2, "r2SCAN": 0.23, "r2SCAN_in_the_large_cell": 0.27}, "below_conduction_band_in_HSE06_eV": 4.38}, {"transition": "(-1/-3)", "above_valence_band_eV": {"HSE06": 1.73, "PBE0": 2.11, "r2SCAN": 0.99, "r2SCAN_in_the_large_cell": 1.0}, "below_conduction_band_in_HSE06_eV": 3.48}], "levels_of_metastable_charges_between": [{"transition": "(-1/-2)", "above_valence_band_eV": {"HSE06": 2.23, "r2SCAN": 1.33}, "below_conduction_band_in_HSE06_eV": 2.97}, {"transition": "(-2/-3)", "above_valence_band_eV": {"HSE06": 1.22, "r2SCAN": 0.64}, "below_conduction_band_in_HSE06_eV": 3.99}], "parts_alone": {"La_Zr": {"stable_charges_in_HSE06": [2, 1, 0, -1], "charge_transition_levels": [{"transition": "(+2/+1)", "above_valence_band_eV": {"HSE06": 0.28, "PBE0": 0.66}, "below_conduction_band_in_HSE06_eV": 4.93}, {"transition": "(+1/0)", "above_valence_band_eV": {"HSE06": 0.36, "PBE0": 0.74, "r2SCAN": -0.12, "r2SCAN_in_the_large_cell": -0.11}, "below_conduction_band_in_HSE06_eV": 4.85}, {"transition": "(0/-1)", "above_valence_band_eV": {"HSE06": 0.73, "PBE0": 1.11, "r2SCAN": 0.16, "r2SCAN_in_the_large_cell": 0.18}, "below_conduction_band_in_HSE06_eV": 4.47}]}, "Sr_Zr": {"stable_charges_in_HSE06": [2, 0, -2], "charge_transition_levels": [{"transition": "(+2/0)", "above_valence_band_eV": {"HSE06": 0.35, "PBE0": 0.72}, "below_conduction_band_in_HSE06_eV": 4.86}, {"transition": "(0/-2)", "above_valence_band_eV": {"HSE06": 1.28, "PBE0": 1.67, "r2SCAN": 0.52, "r2SCAN_in_the_large_cell": 0.53}, "below_conduction_band_in_HSE06_eV": 3.93}], "levels_of_metastable_charges_between": [{"transition": "(+2/+1)", "above_valence_band_eV": {"HSE06": 0.53, "PBE0": 0.91}, "below_conduction_band_in_HSE06_eV": 4.68}, {"transition": "(+1/0)", "above_valence_band_eV": {"HSE06": 0.17, "PBE0": 0.54, "r2SCAN": -0.39, "r2SCAN_in_the_large_cell": -0.35}, "below_conduction_band_in_HSE06_eV": 5.03}, {"transition": "(0/-1)", "above_valence_band_eV": {"HSE06": 1.52, "PBE0": 1.9, "r2SCAN": 0.61, "r2SCAN_in_the_large_cell": 0.63}, "below_conduction_band_in_HSE06_eV": 3.69}, {"transition": "(-1/-2)", "above_valence_band_eV": {"HSE06": 1.05, "PBE0": 1.43, "r2SCAN": 0.42, "r2SCAN_in_the_large_cell": 0.43}, "below_conduction_band_in_HSE06_eV": 4.16}]}}, "states": [{"method": "HSE06", "charge": 0, "stable_for_fermi_levels_eV": [0.0, 0.83], "net_spin_μB": 1, "structure": "One Sr lies on a 7-fold site of Zr, with 7 O at 2.25 to 2.55 Å. One O lies between the sites, with 1 O at 1.31 Å, 1 Zr at 2.25 Å, 1 Sr at 2.54 Å and 1 La at 2.61 Å. One La lies on a 7-fold site of Zr, with 7 O at 2.26 to 2.61 Å. A 3-fold site of O is empty, 2.16 Å from the Sr, 1.94 Å from the O and 2.00 Å from the La. Its largest moments, in μB, are 0.49 on O and 0.41 on O.", "energy_eV": {"HSE06": -1418.448}, "of_which_Kumagai_Oba_correction_eV": 0, "nearest_atoms": ["Sr 1.26 1.59 0.10", "O 0.27 -0.34 -1.22", "La -1.62 -1.13 0.41", "O 0.33 0.64 -2.08", "Zr 1.85 -0.91 -2.71", "O 2.11 3.07 1.58", "O -0.36 -2.83 -0.39", "O -0.80 2.46 -0.36", "O -0.76 -1.89 2.44", "O -2.46 0.42 -1.13", "O -3.27 -2.39 1.49", "O 2.49 3.07 -1.27", "O 2.35 0.24 1.74", "O -2.81 -2.31 -1.30", "O -2.86 0.47 1.70", "Zr 0.97 -0.88 2.83", "O 0.06 -1.97 -3.02", "O 2.90 0.18 -1.13", "O -0.30 0.73 3.17", "O 1.90 -2.32 1.40", "O 2.41 -2.36 -1.24"], "next_state_found": {"method": "HSE06", "higher_by_eV": {"HSE06": 0.18}, "net_spin_μB": 1, "structure": "One Sr lies on a 7-fold site of Zr, with 7 O at 2.29 to 2.53 Å. One O lies between the sites, with 1 O at 1.44 Å, 1 Zr at 2.20 Å, 1 Sr at 2.40 Å and 1 La at 2.47 Å. One La lies on a 7-fold site of Zr, with 7 O at 2.26 to 2.47 Å. A 3-fold site of O is empty, 2.14 Å from the Sr, 1.78 Å from the O and 1.96 Å from the La. Its largest moments, in μB, are 0.60 on O and 0.36 on O."}}, {"method": "HSE06", "charge": -1, "stable_for_fermi_levels_eV": [0.83, 1.73], "net_spin_μB": 0, "structure": "One Sr lies on a 7-fold site of Zr, with 7 O at 2.29 to 2.50 Å. One O lies between the sites, with 1 O at 1.44 Å, 1 Zr at 2.18 Å, 1 Sr at 2.40 Å and 1 La at 2.47 Å. One La lies on a 7-fold site of Zr, with 7 O at 2.26 to 2.47 Å. A 3-fold site of O is empty, 2.16 Å from the Sr, 1.77 Å from the O and 1.94 Å from the La.", "energy_eV": {"HSE06": -1417.62}, "of_which_Kumagai_Oba_correction_eV": 0.006, "nearest_atoms": ["Sr 1.24 1.57 0.03", "O 0.30 -0.36 -1.06", "La -1.59 -1.09 0.35", "O 0.35 0.68 -2.05", "Zr 1.71 -0.85 -2.65", "O -0.44 -2.91 -0.37", "O -0.85 2.44 -0.34", "O 2.07 3.07 1.56", "O -2.52 0.42 -1.16", "O -0.79 -1.88 2.42", "O 2.48 3.09 -1.30", "O -3.30 -2.38 1.46", "O -2.84 -2.30 -1.33", "O 2.33 0.24 1.73", "Zr 0.94 -0.86 2.81", "O -2.89 0.48 1.66", "O 2.96 0.18 -1.14", "O 0.00 -1.99 -3.06", "O -0.33 0.74 3.16", "O 2.36 -2.35 -1.24", "O 1.87 -2.33 1.40"], "next_state_found": {"method": "HSE06", "higher_by_eV": {"HSE06": 0.13}, "net_spin_μB": 0, "structure": "One Sr lies on a 7-fold site of Zr, with 7 O at 2.30 to 2.49 Å. One O lies between the sites, with 1 O at 1.44 Å, 1 Zr at 2.19 Å, 1 La at 2.41 Å and 1 Sr at 2.49 Å. One La lies on a 7-fold site of Zr, with 7 O at 2.25 to 2.46 Å. A 3-fold site of O is empty, 1.95 Å from the Sr, 1.79 Å from the O and 2.16 Å from the La."}}, {"method": "HSE06", "charge": -2, "stable_for_fermi_levels_eV": null, "net_spin_μB": 1, "structure": "One La lies on a 7-fold site of Zr, with 7 O at 2.26 to 2.45 Å. One Sr lies on a 7-fold site of Zr, with 7 O at 2.25 to 2.55 Å. Those two atoms are 3.49 Å apart. Its largest moments, in μB, are 0.84 on O.", "energy_eV": {"HSE06": -1415.387}, "of_which_Kumagai_Oba_correction_eV": 0.221}, {"method": "HSE06", "charge": -3, "stable_for_fermi_levels_eV": [1.73, 5.21], "net_spin_μB": 0, "structure": "One La lies on a 7-fold site of Zr, with 7 O at 2.27 to 2.45 Å. One Sr lies on a 7-fold site of Zr, with 7 O at 2.26 to 2.47 Å. Those two atoms are 3.47 Å apart.", "energy_eV": {"HSE06": -1414.167}, "of_which_Kumagai_Oba_correction_eV": 0.552, "nearest_atoms": ["La -1.13 -1.31 -0.18", "Sr 1.13 1.31 0.18", "O 3.08 2.35 0.59", "O -3.12 -0.29 -0.59", "O -2.38 -3.09 0.56", "O -0.49 0.13 1.52", "O 2.27 -0.56 -0.58", "O 0.26 2.88 -1.36", "O -0.01 0.19 -1.69", "O 0.51 -2.67 -1.32", "O -2.01 -2.14 -2.28", "O 0.07 -2.57 1.54", "O -0.19 2.92 1.49", "O 1.99 0.45 2.32"], "next_state_found": {"method": "HSE06", "higher_by_eV": {"HSE06": 0.07}, "net_spin_μB": 0, "structure": "One La lies on a 7-fold site of Zr, with 7 O at 2.27 to 2.47 Å. One Sr lies on a 7-fold site of Zr, with 7 O at 2.29 to 2.47 Å. Those two atoms are 3.52 Å apart."}}], "search": {"charges_tried": [-5, -4, -3, -2, -1, 0, 1], "r2SCAN_relaxations_in_the_small_cell": 424, "r2SCAN_relaxations_in_the_main_cell": 50, "HSE06_relaxations": 37}, "host_crystal": {"lattice": "relaxed in r²SCAN", "primitive_cell_Å": ["5.1540 0.0000 -0.0098", "0.0000 5.2256 0.0000", "-0.8618 0.0000 5.2606"], "atoms_Å": ["Zr 0.9036 0.2201 1.5249", "Zr 3.3885 5.0055 3.7259", "Zr 3.8195 2.8328 1.0956", "Zr 0.4727 2.3927 4.1552", "O -0.1904 3.8812 2.7459", "O 4.4826 1.3444 2.5049", "O 4.0516 1.2684 5.1352", "O 0.2405 3.9572 0.1156", "O 1.6574 0.8734 3.4432", "O 2.6348 4.3522 1.8076", "O 2.2039 3.4861 4.4379", "O 2.0883 1.7394 0.8129"], "static_permittivity_in_r2SCAN_xx_yy_zz": [22.5, 21.0, 16.8], "supercells": {"small": {"atoms": 72, "nearest_image_Å": 9.6}, "main": {"atoms": 144, "nearest_image_Å": 12.5, "matrix": [[-1, -2, -1], [1, -2, 1], [-2, 1, 1]], "k_point": [0.23, -0.23, 0.208]}, "large": {"atoms": 288, "nearest_image_Å": 16}}}, "notes_on_the_results": {"notes_with_values_in_HSE06_unless_they_name_another_method": ["La_Zr–Sr_Zr(0) has more of the host's atoms off their sites than at -3, so its further carriers may be held by the rearranged host as much as by the defect.", "La_Zr–Sr_Zr(-1) has more of the host's atoms off their sites than at -3, so its further carriers may be held by the rearranged host as much as by the defect.", "La_Zr–Sr_Zr(+1) has a state in which atoms of the host have joined or left their sites to take the further holes, which isn't counted. It would lie under the less positive charges for a Fermi level below 0.70 eV.", "La_Zr(+1) has a state in which atoms of the host have joined or left their sites to take the further holes, which isn't counted. It would lie under the less positive charges for a Fermi level below 1.02 eV. The state that is given lies 0.96 eV above it.", "La_Zr(+2) has a state in which atoms of the host have joined or left their sites to take the further holes, which isn't counted. It would lie under the less positive charges for a Fermi level below 0.73 eV. The state that is given lies 0.82 eV above it.", "Sr_Zr(+2) has more bonds between the host's anions than at -2, so its further holes may be held by the rearranged host as much as by the defect.", "Sr_Zr(0) has more of the host's atoms off their sites than at -2, so its further carriers may be held by the rearranged host as much as by the defect.", "Sr_Zr(+1) has a state in which atoms of the host have joined or left their sites to take the further holes, which isn't counted. It would lie under the less positive charges for a Fermi level below 0.81 eV.", "Sr_Zr(+2) has a state in which atoms of the host have joined or left their sites to take the further holes, which isn't counted. It would lie under the less positive charges for a Fermi level below 0.77 eV. The state that is given lies 0.84 eV above it.", "In HSE06 the host traps a hole by itself, 0.17 eV from the band's edge, so a further one that a defect holds no more than 0.05 eV deeper isn't counted."]}, "run_times": ["search of many r²SCAN relaxations, four at a time, in the small cell, 10 runs (72 atoms): 749 to 1,736 s each on 16 vCPUs (AMD EPYC).", "r²SCAN relaxation, in the main cell, 52 runs: 39 to 520 s each on 8 vCPUs (AMD EPYC, Intel Xeon).", "HSE06 band edges, in the primitive cell (12 atoms): 15 s on 32 vCPUs (AMD EPYC).", "r²SCAN band edges, in the primitive cell, 2 runs (12 atoms): 4 to 33 s each on 32 vCPUs (AMD EPYC).", "HSE06 relaxation, in the main cell, 38 runs: 7 to 38 s each on one H100.", "r²SCAN relaxation, in the large cell, 4 runs: 4 to 9 s each on one H100.", "PBE0 relaxation, in the main cell, 4 runs: 5 to 9 s each on one H100.", "PBE0 band edges, in the primitive cell (12 atoms): 13 s on 32 vCPUs (AMD EPYC)."]}